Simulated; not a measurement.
{"formula": "CaS2O7", "space_group": "P-1", "property": "Seebeck coefficient against doping and temperature", "of": {"carriers": "electrons"}, "method": {"name": "Boltzmann equation at a constant relaxation time, on r²SCAN's bands with spin–orbit coupling", "program": "The DFT code and BoltzTraP2 26.3.1", "known_error": "In our only tests with gaps over 1 eV in r²SCAN, on three oxides and TiCoSb, whose gaps reach 2.2 eV, it fell short of all 14 measured coefficients, typically by a third. Our checks add no k-points between the lines that a note describes, so a value can occasionally be off by several times what they show, above all where many bands cross near an edge, as in a supercell."}, "notes": ["Each mass is that of one parabolic band with as many electrons and the same conductivity or Seebeck coefficient.", "The values without an axis are for grains of all orientations side by side. In so low a symmetry the axes are the conductivity's principal ones, which are found anew at each doping and temperature.", "While one sign of carrier conducts, the coefficient depends on how the relaxation time changes with energy, and not on its length. The second set of values has scattering in proportion to the density of states, which in doped crystals missed measurements by more, nearly always falling short, and sometimes had the wrong sign.", "The highest power factor is sought among the dopings of 10¹⁷ to 10²¹ per cm³ that give the coefficient the carriers' own sign, and leave the Fermi level within 0.5 eV of the gap.", "Doping only moves the Fermi level in the static crystal's bands, which is crude at 10²¹ per cm³. Phonon drag and polarons are left out, and whether the crystal can be so doped or so heated isn't calculated.", "The remaining notes are on the crystal's structure and ground state.", "The gap in r²SCAN is typically 20 to 30% too narrow, by our tests."], "values": {"net_doping_per_cm3": [1e+18, 1e+19, 1e+20, 1e+21], "seebeck_coefficient_microvolt_per_K": {"300 K": [-442, -249, -89, -19], "600 K": [-533, -336, -154, -35], "900 K": [-586, -388, -199, -51]}, "seebeck_coefficient_with_scattering_by_density_of_states_microvolt_per_K": {"300 K": [-396, -205, -59, 0], "600 K": [-483, -287, -111, 2], "900 K": [-532, -335, -148, -2]}, "seebeck_coefficient_by_axis_microvolt_per_K": {"best conducting": {"300 K": [-443, -250, -90, -22], "600 K": [-534, -338, -156, -42], "900 K": [-589, -391, -202, -60]}, "second": {"300 K": [-442, -248, -89, -18], "600 K": [-532, -336, -154, -30], "900 K": [-584, -387, -198, -47]}, "third": {"300 K": [-441, -248, -88, -16], "600 K": [-531, -334, -152, -28], "900 K": [-582, -385, -195, -40]}}, "conductivity_over_relaxation_time_1e18_per_ohm_m_s": {"300 K": [0.041, 0.41, 4.0, 30], "600 K": [0.04, 0.4, 3.8, 28], "900 K": [0.037, 0.37, 3.6, 26]}, "conductivity_over_relaxation_time_by_axis_1e18_per_ohm_m_s": {"best conducting": {"300 K": [0.052, 0.52, 5.0, 40], "600 K": [0.05, 0.5, 4.9, 38], "900 K": [0.048, 0.48, 4.6, 36]}, "second": {"300 K": [0.037, 0.37, 3.6, 27], "600 K": [0.036, 0.35, 3.4, 25], "900 K": [0.034, 0.33, 3.2, 22]}, "third": {"300 K": [0.035, 0.35, 3.3, 23], "600 K": [0.033, 0.33, 3.2, 21], "900 K": [0.031, 0.31, 3.0, 19]}}, "fermi_level_above_the_conduction_band_bottom_eV": {"300 K": [-0.07, 0.0, 0.11, 0.46], "600 K": [-0.19, -0.07, 0.09, 0.45], "900 K": [-0.34, -0.16, 0.05, 0.43]}, "conductivity_mass_in_electron_masses": {"300 K": [0.68, 0.68, 0.71, 0.95], "600 K": [0.71, 0.71, 0.74, 1.0], "900 K": [0.75, 0.75, 0.78, 1.1]}, "seebeck_mass_in_electron_masses": {"300 K": [0.67, 0.67, 0.68, 0.64], "600 K": [0.68, 0.68, 0.68, 0.59], "900 K": [0.68, 0.68, 0.68, 0.58]}, "highest_power_factor_over_relaxation_time_1e10_W_per_m_K2_s": {"300 K": 3.4, "600 K": 9.2, "900 K": 15}, "doping_at_that_power_factor_per_cm3": {"300 K": 5e+19, "600 K": 1e+20, "900 K": 2e+20}, "seebeck_coefficient_at_that_power_factor_microvolt_per_K": {"300 K": -134, "600 K": -139, "900 K": -151}, "gap_of_these_bands_eV": 6.53}, "structure": {"cell": {"a": 5.326, "b": 7.435, "c": 9.003, "alpha": 92.86, "beta": 96.16, "gamma": 107.71}, "sites": [["Ca", "1a", 0, 0, 0], ["Ca", "1h", 0.5, 0.5, 0.5], ["S", "2i", 0.0013, 0.3589, 0.7358], ["S", "2i", 0.3476, 0.7396, 0.8136], ["O", "2i", 0.0806, 0.7938, 0.1697], ["O", "2i", 0.1459, 0.8323, 0.8194], ["O", "2i", 0.1517, 0.3217, 0.6198], ["O", "2i", 0.2071, 0.5634, 0.3162], ["O", "2i", 0.2116, 0.5225, 0.8563], ["O", "2i", 0.4251, 0.7237, 0.6654], ["O", "2i", 0.4338, 0.194, 0.0669]], "relaxed_in": "r²SCAN", "starting_structure": "a guess, made by putting other elements into another crystal's structure, and relaxing or resizing it with learned potentials"}, "ground_state": {"method": "r²SCAN", "program": "dft", "energy_above_hull_meV_per_atom": 0, "magnetic_order": "none"}, "notes_on_the_results": {"notes": ["The bands have a gap of 6.53 eV, against a gap of 6.53 eV without spin–orbit coupling.", "Within 0.3 eV of their bottom, the conduction bands have minima at Γ (one valley).", "The sums count the calculated bands' states within 1.2 eV of the band edges, with BoltzTraP2's limit on the Fermi function's argument (fd._FD_XMAX) set to 60. For the second set, our script finds the mean squared velocity at each energy in bins of 0.005 meV, on up to eight randomly shifted k-meshes.", "BoltzTraP2 interpolated the bands from 554 k-points that symmetry leaves distinct, and misses further points near the edges by about 1 meV. The crystal's lattice planes lie up to 8.9 Å apart, so each k-point near a band edge was put on a line of 12 across the zone, at right angles to those planes. As a check, the sums were repeated with lines of half as many, and with a Fourier series that is smoother from one line to the next, each time with other random shifts. That changes the given tables of Seebeck coefficients and conductivities by 4% or less, with a coefficient's size taken as at least 86 μV/K and at most 500."]}, "run_times": {"this_property": ["r²SCAN+SOC single point with band energies, 3 runs (20 atoms, 30 k-points): from 33 s (bands at 61 k-points) to 62 s (bands at 107 k-points) on 16 vCPUs (AMD EPYC), summing to 2.2 min.", "r²SCAN+SOC single point with band energies, 2 runs (20 atoms, 30 k-points, bands at 198 k-points): 2.5 to 2.9 min each on 16 vCPUs (Intel Xeon).", "BoltzTraP2, band interpolation and Boltzmann transport, 3 runs (20 atoms, 15 bands): from 24 s (329 irreducible k-points) to 26 s (554 irreducible k-points) on 4 vCPUs (AMD EPYC), summing to 75 s.", "BoltzTraP2, band interpolation and search for valleys (20 atoms, 15 bands, 164 irreducible k-points): 3 s on 4 vCPUs (AMD EPYC).", "Together these used 2.1 vCPU-hours."]}}